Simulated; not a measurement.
{"formula": "ZnInON", "space_group": "Pmc2_1", "property": "surface energy and band edges", "of": {"face": "(0 1 1)", "terminations": ["half a plane of O, with In at 0.99 Å beneath it as cut", "half a plane of O, with Zn at 0.39 Å beneath it as cut"]}, "method": {"name": "r²SCAN on a slab, with HSE06 for the band edges that are marked so", "program": "dft", "known_error": "We haven't tested such a face's values against measurement."}, "notes": ["The surface stress is rough: in our test on one face of a metal, it went from 0.8 to 1.9 N/m with the mesh and the thickness.", "The cut leaves half of one plane on each side, and a face that ends in a whole plane can have very different values.", "The cut breaks 7.2 In–O (2.15 Å), 3.6 Zn–N (1.98 Å) and 3.6 Zn–O (2.11 Å) bonds per nm², for the two new faces together.", "The slab's two sides differ, so its energy and stress are their means, and any pair of numbers is in the order of the terminations.", "The slab is bare and stoichiometric. A learned potential (PET-OMat) chose its cut and starting positions, from which r²SCAN relaxed it, with its middle held. A reconstruction may have been missed.", "The remaining notes are on the crystal's structure and ground state.", "The gap of an oxide of Zn, Cd, In or tetravalent Sn in r²SCAN is often half the real one."], "caution": "Some of these results are doubtful; see the notes after them.", "structure": {"cell": {"a": 3.48, "b": 5.803, "c": 5.474}, "sites": [["Zn", "2a", 0, 0.1532, 0], ["In", "2b", 0.5, 0.3176, 0.4899], ["O", "2b", 0.5, 0.3267, 0.8824], ["N", "2a", 0, 0.1616, 0.3601]], "relaxed_in": "r²SCAN", "starting_structure": "a calculated one from the Open Quantum Materials Database", "slab": {"atoms": 80, "thickness_A": 19.9, "surface_cell": {"a": 6.96, "b": 7.98, "gamma": 90.0}}}, "values": {"mean_surface_energy_J_per_m2": 1.51, "ionisation_energy_eV": null, "electron_affinity_eV": null, "mean_tensile_surface_stress_averaged_over_directions_N_per_m": 0.1, "outer_atoms_move_out_from_slab_middle_A": [{"O": -0.06}, {"O": -0.41}]}, "ground_state": {"method": "r²SCAN", "program": "dft", "energy_above_hull_meV_per_atom": 58, "magnetic_order": "none"}, "notes_on_the_results": {"notes": ["Once relaxed, the slab seems to have an electric field inside, which tilts its levels from one face to the other. So its levels are unreliable, and aren't given as values.", "Relaxing forms new In–O bonds of 2.29 Å in place of severed ones.", "It moves In atoms by up to 1.2 Å, so the values are of a face that has rearranged, and may no longer end as it was cut.", "The slab has next to no gap, because its faces have states of their own or charge passes between them. Moments or a larger reconstruction could open a gap and lower the energy.", "Another cut of this face, which the learned potential puts about as low or lower, wasn't calculated to the end or failed a check."]}, "run_times": {"this_property": ["The learned potential PET-OMat, first guess at the structure, which DFT may not use (8 atoms): 7 s on 4 vCPUs (AMD EPYC).", "The learned potential PET-OMat, screening and relaxations of candidate slabs, 4 runs (at most 128 atoms): from 35 s (1 face) to 5.0 min (13 faces) on 16 vCPUs, summing to 7.0 min.", "r²SCAN relaxation in a fixed cell, 7 runs (cell with vacuum): from 13 s (24 atoms, 35 k-points, 4 steps) to 2.0 min (80 atoms, 30 k-points, 5 steps) on 16 vCPUs (Intel Xeon), summing to 7.1 min.", "r²SCAN single point, 9 runs: from 13 s (8 atoms, 315 k-points) to 63 s (24 atoms, 54 k-points, cell with vacuum) on 4 vCPUs (Intel Xeon), summing to 4.4 min.", "r²SCAN single point, 20 runs: from 15 s (32 atoms, 54 k-points, cell with vacuum) to 6.0 min (80 atoms, 56 k-points, cell with vacuum) on 16 vCPUs (Intel Xeon), summing to 30 min.", "r²SCAN single point with band energies, 3 runs (cell with vacuum): from 47 s (32 atoms, 54 k-points, bands at 37 k-points) to 3.1 min (80 atoms, 56 k-points, bands at 16 k-points) on 16 vCPUs (Intel Xeon), summing to 4.7 min.", "r²SCAN single point with band energies, 2 runs (8 atoms, bands at 1 k-point): 9 s (160 k-points) and 14 s (250 k-points) on 4 vCPUs (Intel Xeon).", "HSE06 single point with band energies (8 atoms, 160 k-points, bands at 2 k-points): 25 s on 16 vCPUs (Intel Xeon).", "HSE06 single point, 3 runs (cell with vacuum): from 30 s (24 atoms, 15 k-points) to 2.4 min (48 atoms, 9 k-points) on 16 vCPUs (Intel Xeon), summing to 4.8 min.", "Together these used 15 vCPU-hours.", "These runs were for 7 cuts of its faces together."]}}